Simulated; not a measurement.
{"formula": "Mg4TiN4", "space_group": "P-1", "property": "point defect", "of": {"defect": "interstitial H"}, "method": {"name": "DD-RSH-CAM supercell at one k-point, with the atoms held where r²SCAN left them after a search in PBEsol, and corrected for its size", "program": "VASP 6.6.1, with our DFT code for the band gap and the permittivities, and pydefect 0.10.1 for the correction", "known_error": "Hydrogen's levels were 0.13 eV from measured ones on average in eight semiconductors."}, "notes": ["Charges from +1 to −1 were calculated, in a supercell of 72 atoms whose images lie 10.2 Å apart. There, at one mean-value k-point, away from Γ, VASP relaxed eleven defect structures with PBEsol, and then, with r²SCAN, the best at each charge that the defect held. A relaxation stops, often at its first step in the second functional, once it is predicted to gain under 4 meV more in the first or 8 meV in the second, and that gain is counted. One that runs out of steps may have up to 50 meV left. The size correction (after Kumagai and Oba) uses a static permittivity of 11.7 to 13.0 by axis.", "VASP then ran DD-RSH-CAM on three of the defect's structures and on the perfect cell, with the atoms held. Those are the states that were stable in r²SCAN or might become so, and the hybrid hasn't tested any other charge. The valence-band top is the perfect cell's highest level, moved by r²SCAN's step from its k-point to the true top, and the gap of 3.3 eV is DD-RSH-CAM's by our DFT code. DD-RSH-CAM's share of exact exchange falls from 100% at short range to 19% at long range, which is the inverse of the crystal's electronic permittivity, and is half way between at 0.4 Å. Where a band edge is made of d levels whose shell isn't full, DD-RSH-CAM's gap can be far too wide: by 1 to 3 eV in the monoxides from MnO to NiO (Liu et al., 2020, J. Phys.: Condens. Matter 32, 015502). In our tests it is 0.7 eV too wide in TiO₂, whose shell is empty, and in LiCoO₂, whose cobalt has no moment, it is 6.5 eV where HSE06 gives 4.2.", "Only its likeliest places were calculated, so a lower one may have been missed. Only the nearest neighbours are listed, so longer bonds may be left out.", "The remaining notes are on the crystal's structure and ground state.", "The gap in r²SCAN is typically 20 to 30% too narrow, by our tests."], "structure": {"cell": {"a": 5.424, "b": 5.443, "c": 8.218, "alpha": 70.68, "beta": 83.59, "gamma": 68.87}, "sites": [["Mg", "2i", 0.2267, 0.3235, 0.2957], ["Mg", "2i", 0.2366, 0.5549, 0.9259], ["Mg", "2i", 0.242, 0.9793, 0.0867], ["Mg", "2i", 0.2548, 0.7401, 0.5028], ["Ti", "2i", 0.2222, 0.1072, 0.7301], ["N", "2i", 0.0063, 0.9148, 0.696], ["N", "2i", 0.01, 0.309, 0.8792], ["N", "2i", 0.3404, 0.3196, 0.5267], ["N", "2i", 0.4929, 0.8088, 0.8915]], "relaxed_in": "r²SCAN", "starting_structure": "a calculated one from the Materials Project"}, "values": {"host_band_gap_eV": 3.25, "stable_charges": [1, -1], "transition_levels": [{"charges": "+1/-1", "above_valence_band_eV": 2.52, "below_conduction_band_eV": 0.73}]}, "ground_state": {"method": "r²SCAN", "program": "our DFT code", "energy_above_hull_meV_per_atom": 34, "magnetic_order": "none"}, "notes_on_the_results": {"notes": ["As the Fermi level rises through the gap, the defect's charge goes from +1 to −1. (+1/−1) lies 2.52 eV above the valence-band top and 0.73 eV below the conduction-band bottom. It takes more than one electron at once (negative U), and there the charge 0 lies 0.69 eV higher by a hydrogen-like estimate.", "Counting from the valence-band top, the study from r²SCAN's energies, in HSE06's gap of 2.8 eV, has (+1/−1) at 2.05 eV. That puts (+1/−1) 0.74 eV below HSE06's conduction-band bottom.", "At a charge of +1, it has 1 N at 1.06 Å. At a charge of −1, it has 3 Mg at 1.90 to 2.26 Å."]}, "run_times": {"this_property": ["Our DFT code, r²SCAN DFPT permittivity and Born charges with their ground state (18 atoms, 75 k-points, further k-points of its own for the field's response): 27 s on 16 vCPUs (AMD EPYC).", "Our DFT code, RPA@r²SCAN dielectric matrix at one q-point with its ground state (18 atoms, 4 k-points, 891 empty bands, 150 eV screening cutoff): 24 s on 16 vCPUs (Intel Xeon).", "Our DFT code, DD-RSH-CAM single point (18 atoms, 60 k-points): 95 s on 16 vCPUs (Intel Xeon).", "Our DFT code, DD-RSH-CAM's screened stand-in single point with band energies (18 atoms, 60 k-points, bands at 1 k-point): 3.0 min on 16 vCPUs (Intel Xeon).", "Our DFT code, r²SCAN single point (18 atoms, 60 k-points): 14 s on 4 vCPUs (Intel Xeon 6975P-C).", "Our DFT code, HSE06 single point with band energies (18 atoms, 60 k-points, bands at 1 k-point): 93 s on 16 vCPUs (Intel Xeon).", "Our DFT code, r²SCAN single point with band energies (18 atoms, 120 k-points, bands at 4 k-points): 26 s on 4 vCPUs (Intel Xeon Platinum 8488C).", "Our DFT code, r²SCAN DFPT Γ-point phonons, permittivity and Born charges with their ground state (18 atoms, 75 k-points, further k-points of its own for the field's response): 61 s on 16 vCPUs (AMD EPYC).", "pydefect, finite-size charge corrections, 13 runs: 3 to 4 s each on 4 vCPUs (AMD EPYC), summing to 42 s.", "Its runs, timed or not, include those on the perfect crystal, and the semilocal search for the defect's structures."]}}